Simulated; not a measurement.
{"formula": "MgRh2PtB", "space_group": "P4/mmm", "property": "plasma frequency and Fermi velocity", "method": {"name": "r²SCAN", "program": "The DFT code and BoltzTraP2 26.3.1", "known_error": "In our tests on 28 metals, its plasma frequencies missed the measured ones by 13% in the median and were mostly too high, most of all in the magnets Fe and FeSn, at 1.7 and 2.6 times the measured."}, "notes": ["BoltzTraP2 interpolated the bands from 666 irreducible k-points. The sums over the Fermi surface are at 300 K, without spin–orbit coupling. The plasma frequency is Drude's, unscreened. All electrons are taken to have one mean free path λ, which isn't calculated. Correlations that make electrons heavier are left out.", "These are the figures of the magnetic order that is given, and can change much with that order."], "caution": "The crystal's structure or ground state is in some doubt; see the notes after the results.", "structure": {"cell": {"a": 4.094, "c": 4.108}, "sites": [["Mg", "1a", 0, 0, 0], ["Rh", "2e", 0, 0.5, 0.5], ["Pt", "1c", 0.5, 0.5, 0], ["B", "1d", 0.5, 0.5, 0.5]], "relaxed_in": "r²SCAN", "starting_structure": "a calculated one from the Alexandria database"}, "values": {"plasma_frequency_eV": 3.94, "rms_fermi_velocity_1e5_m_per_s": 3.39, "resistivity_times_mean_free_path_1e-16_ohm_m2": 11.8, "lowest_plasma_frequency_eV": 3.55, "highest_plasma_frequency_eV": 4.12, "resistivity_times_mean_free_path_along_best_axis_1e-16_ohm_m2": 10.8, "resistivity_times_mean_free_path_along_worst_axis_1e-16_ohm_m2": 14.2, "spin_polarisation_of_current_percent": -19}, "ground_state": {"method": "r²SCAN", "program": "dft", "energy_above_hull_meV_per_atom": 55, "magnetic_order": "ferromagnetic", "kind_of_order_is_decided_in_this_method": false}, "notes_on_the_results": {"notes": ["The plasma frequency is 4.12 eV in the ab plane and 3.55 along c, with a root mean square of 3.94.", "The resistivity times λ is 10.8 × 10⁻¹⁶ Ω m² in the ab plane and 14.2 along c, with a harmonic mean of 11.8.", "The mean plasma frequency is 2.51 eV for the majority spin and 3.03 eV for the minority spin, which add in squares. In these sums the two spins have 0.37 and 0.34 states per eV and atom, with root-mean-square velocities of 2.99 and 3.79 × 10⁵ m/s. With one relaxation time, the current's spin polarisation is 19%, in favour of the minority spin.", "The remaining notes are on the crystal's structure and ground state.", "The magnetic order is undecided, since the lowest states are too close to rank with confidence. DFT often gives a metal weak moments that the real one lacks, so this one's may not be real."]}, "run_times": {"this_property": ["r²SCAN single point with band energies (5 atoms, 1,296 k-points, bands at 112 k-points, spin-polarised): 27 s on 4 vCPUs (AMD EPYC).", "r²SCAN single point with band energies, 4 runs (5 atoms, 1,296 k-points, spin-polarised): from 9 s (bands at 270 k-points) to 16 s (bands at 320 k-points) on 16 vCPUs (AMD EPYC), summing to 50 s.", "BoltzTraP2, band interpolation and Boltzmann transport, 3 runs (5 atoms): from 4 s (8 bands, 112 irreducible k-points) to 12 s (12 bands, 666 irreducible k-points) on 4 vCPUs (AMD EPYC), summing to 23 s.", "Together these used 17 vCPU-minutes."]}}